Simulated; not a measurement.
{"formula": "NaLiHgTe2", "space_group": "C2/m", "property": "orbital make-up of the electronic states", "method": {"name": "r²SCAN+rVV10, with Löwdin's projections of the states", "program": "our DFT code", "known_error": "In our tests on 61 crystals, our DFT code and VASP agreed within 0.05 eV on a centre and 1 point on a share nine times in ten, but another choice of orbitals often changes a share by 10 to 60% of itself, and typically moves a centre by 0.1 eV, or by 0.3 for an early metal's d and 0.7 for a metal's p."}, "notes": ["Our DFT code projects the states on free atoms' orbitals, made orthogonal by Löwdin's method, and our own script averages over energy, so counts and shares are approximate.", "A shell's centre is the mean energy of the middle 80% of its filled states, over all its element's atoms, and its marks are the means around their 10% and 90% points. Its count includes its share of the bonds, so a formally empty shell has one too.", "Energies are from the valence-band top, and states are counted down to −17 eV. A shell may have gaps between its marks, so its centre is a mean and needn't be a level. Weight in a distant band can pull a mark far out, and the centre too.", "The shares of the highest filled and the lowest empty state are means over any states that are degenerate with them. Those within 0.3 eV can differ, since a flatter band nearby can outweigh that state.", "These states are calculated without spin–orbit coupling, which would split Hg 5d and Te 5p.", "The remaining notes are on the crystal's structure and ground state.", "Without spin–orbit coupling, a narrow gap in r²SCAN+rVV10 of a compound of Sb, Te, Hg or Tl can be too wide as well as too narrow.", "With spin–orbit coupling a gap in r²SCAN+rVV10 is usually too narrow, so it needn't be nearer the real one than the gap without."], "caution": "Some of these results are doubtful; see the notes after them.", "structure": {"cell": {"a": 15.01, "b": 4.562, "c": 10.875, "beta": 128.09}, "sites": [["Na", "4i", 0.2233, 0, 0.1402], ["Li", "4i", 0.3595, 0, 0.5759], ["Hg", "4i", 0.0445, 0, 0.7034], ["Te", "4i", 0.1823, 0, 0.6003], ["Te", "4i", 0.4324, 0, 0.1244]], "relaxed_in": "r²SCAN+rVV10", "starting_structure": "a calculated one from the Alexandria database"}, "values": {"filled_shells": {"Hg 5d": {"electrons_per_atom": 10.0, "centre_eV": -6.87, "lower_mark_eV": -7.1, "upper_mark_eV": -6.4}, "Te 5s": {"electrons_per_atom": 1.8, "centre_eV": -10.69, "lower_mark_eV": -11.0, "upper_mark_eV": -7.9}, "Te 5p": {"electrons_per_atom": 5.1, "centre_eV": -1.79, "lower_mark_eV": -4.3, "upper_mark_eV": -0.6}}, "shares_within_0.3_eV_of_the_valence_band_top_percent": {"Te 5p": 94, "Hg 5d": 4, "the rest": 2}, "shares_within_0.3_eV_of_the_conduction_band_bottom_percent": {"Te 5p": 32, "Te 5s": 6, "Hg 5d": 1, "the rest": 61}, "shares_of_the_highest_filled_state_percent": {"Te 5p": 95, "Hg 5d": 4, "the rest": 1}, "shares_of_the_lowest_empty_state_percent": {"Te 5p": 28, "Te 5s": 7, "Hg 5d": 1, "the rest": 65}}, "ground_state": {"method": "r²SCAN+rVV10", "program": "our DFT code", "energy_above_hull_meV_per_atom": 40, "magnetic_order": "none"}, "notes_on_the_results": {"notes": ["The rest of the states lies in shells that aren't named, such as most elements' outer s, or in no orbital, as between the atoms. At the conduction-band bottom it is so large that the named shells are a poor description. Most metals' empty p shells aren't projected on, so their neighbours' counts and shares take in part of that weight."]}, "run_times": {"this_property": ["Our DFT code, r²SCAN+rVV10 single point with density of states (10 atoms, 6×6×6 k-mesh, 13×13×13 k-mesh for the density of states): 39 s on 16 vCPUs (AMD EPYC)."]}}